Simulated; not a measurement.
{"formula": "Cs3Ba2NpS6", "space_group": "C2/m", "property": "altermagnetism and spin splitting", "method": {"name": "r²SCAN+rVV10", "program": "dft", "known_error": "Its classing of a given order agreed with a second analysis for all 137 antiferromagnets in our tests, so it is as sure as the calculated order and structure."}, "notes": ["These values belong to the calculated collinear order, which may well not be the real one, and another order would have others.", "In the calculated order, spins are opposed in all of the Np–Np pairs at 7.63 Å and in none at 7.66 Å. The real crystal's pattern can be another.", "The values leave out spin–orbit coupling.", "The remaining notes are on the crystal's structure and ground state.", "A partly filled 5f shell has several states in r²SCAN, and a calculation can end in one that is up to 0.1 eV per atom above the lowest, with another gap and another ranking of the magnetic orders.", "The moments on neptunium are the spins alone, without the orbital moment, which opposes the spin and is usually as large or larger. The real moments on neptunium, and their order, may be quite different, or they may vanish.", "r²SCAN puts the filled 5f levels of neptunium too high and the empty ones too low, so the real gap may be much wider than r²SCAN's.", "r²SCAN+rVV10 can choose the wrong magnetic order, or give one to a crystal that really has none."], "caution": "The crystal's structure or ground state is in some doubt; see the notes after the results.", "structure": {"cell": {"a": 7.662, "b": 13.204, "c": 8.337, "beta": 107.69}, "sites": [["Cs", "2a", 0, 0, 0], ["Cs", "4g", 0, 0.3243, 0], ["Ba", "4h", 0, 0.1656, 0.5], ["Np", "2d", 0, 0.5, 0.5], ["S", "4i", 0.2821, 0, 0.6955], ["S", "8j", 0.206, 0.3574, 0.6904]], "relaxed_in": "r²SCAN+rVV10", "starting_structure": "a calculated one from the Alexandria database"}, "values": {"is_altermagnet": false, "largest_spin_moment_within_a_sphere_μB": 2.4}, "ground_state": {"method": "r²SCAN+rVV10", "program": "dft", "energy_above_hull_meV_per_atom": 4, "magnetic_order": "antiferromagnetic", "kind_of_order_is_decided_in_this_method": false}, "notes_on_the_results": {"notes": ["It isn't an altermagnet, since a translation takes one spin's atoms to the other's, which makes the two spins' bands the same at every k-point. None of the orders that were searched is one.", "The remaining notes are on the crystal's structure and ground state.", "The magnetic order is undecided, since the lowest states are too close to rank with confidence. The spins lie 7.6 Å or more apart and hardly couple, so they would be paramagnetic at all but the lowest temperatures.", "The gap depends on the order: in r²SCAN+rVV10 and on the same k-points, another state, with a net moment of 2.0 μB per formula unit, has a gap that is 0.13 eV narrower."]}}